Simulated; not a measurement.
{"formula": "Sc2(SeO3)(SeO4)(TeO3)", "space_group": "P2_1/c", "property": "lattice thermal conductivity", "of": {"temperature_K": 600}, "method": {"name": "the phonons' Boltzmann equation with three-phonon, four-phonon and isotope scattering, and wave-like tunnelling between branches, on forces from r²SCAN", "program": "The DFT code, phono3py 4.13 and FourPhonon 1.3, with our own scripts for the force constants", "known_error": "In our tests near 300 K, some in PBEsol, crystals that were too anharmonic for this method or had imaginary modes came out at 0.3 to 4 times the measured value."}, "notes": ["An element's sites are numbered in the order in which the structure lists them.", "Wavevectors q are in the reciprocal axes of the conventional cell.", "The values leave out spin–orbit coupling.", "The remaining notes are on the crystal's structure and ground state.", "The gap in r²SCAN is typically 20 to 30% too narrow, by our tests."], "caution": "Some of these results are doubtful; see the notes after them.", "values": {"conductivity_W_per_m_K": null}, "structure": {"cell": {"a": 6.549, "b": 11.065, "c": 12.488, "beta": 100.95}, "sites": [["Sc", "4e", 0.1944, 0.1541, 0.4091], ["Sc", "4e", 0.2506, 0.6979, 0.5308], ["Te", "4e", 0.3265, 0.5225, 0.1712], ["Se", "4e", 0.1256, 0.652, 0.7811], ["Se", "4e", 0.2974, 0.1086, 0.0429], ["O", "4e", 0.0765, 0.1927, 0.0044], ["O", "4e", 0.0665, 0.5246, 0.8356], ["O", "4e", 0.0922, 0.2213, 0.7687], ["O", "4e", 0.1474, 0.6457, 0.0986], ["O", "4e", 0.2432, 0.5206, 0.4725], ["O", "4e", 0.2691, 0.7372, 0.8737], ["O", "4e", 0.2682, 0.6198, 0.689], ["O", "4e", 0.3071, 0.0793, 0.5527], ["O", "4e", 0.4247, 0.189, 0.9573], ["O", "4e", 0.4367, 0.1101, 0.3401]], "relaxed_in": "r²SCAN", "starting_structure": "a measured one from the Crystallography Open Database"}, "ground_state": {"method": "r²SCAN", "program": "dft", "energy_above_hull_meV_per_atom": 21, "magnetic_order": "none"}, "notes_on_the_results": {"notes": ["The conductivity isn't settled, since at 600 K the calculated widths of its phonons are on average 9.9% of their frequencies, and we trust this perturbation theory only up to 8%. Without four-phonon scattering, whose calculated rates are unsure once they are so high, the mean width would be 5.4%. The fitted force constants give no imaginary phonon.", "The solution itself came to 0.93 W/(m K), as a mean over directions. That and the figures below may be far off, and count as no values. In our tests, crystals that were too anharmonic mostly came out at 0.4 to 0.9 times their measured conductivities, but CuI at 4 times. The force constants were fitted to the forces in 70 randomly displaced supercells, with Born charges found by perturbation theory with r²SCAN.", "By direction, the solution came to 1.01 W/(m K) along a, 1.01 along b and 0.78 along c.", "The heat capacity is 2.55 MJ/(m³ K). In displacements as large as classical thermal motion's, the cubic forces are 22% of the harmonic ones. The strongest bonds set that figure, which says little of a loosely held atom. Over all the modes, most of which carry little heat, the phonons' widths are on average 9.9% of their frequencies, and would be 5.4% without four-phonon scattering. Four-phonon collisions make 41% of the scattering of those that carry the heat.", "Half of the heat is carried by phonons below 41 cm⁻¹, and nine tenths below 382, in a spectrum that reaches 933 and whose widest gap runs from 527 to 640. Half is carried by free paths of over 2.3 nm, in modes that hold 0.73% of the heat capacity. Half is carried by phonons that are faster than 1.9 km/s, and half by those that live longer than 1.2 ps. These medians follow whichever modes still carry the heat, so more scattering can raise them.", "By frequency, in steps of 100 cm⁻¹ from zero, the shares of the heat are 71, 9, 6, 4, 2, 0, 2 and 3%, with 2% above 800. By branch, counted from the lowest at each wavevector, the first 6 carry 24, 20, 10, 3, 2 and 2%, and the other 174 together 39%.", "These are the 8 modes with the largest shares of the heat on this mesh of 63 wavevectors, each with its number of equivalent wavevectors, its frequency, speed and lifetime, and their joint share: branch 2 at q = (0, 0, 1/3), ×2, 22 cm⁻¹, 2.2 km/s, 8.6 ps, 5.2%; branch 1 at q = (1/7, 1/3, 0), ×4, 27 cm⁻¹, 2.1 km/s, 4.8 ps, 4.5%; branch 3 at q = (1/7, 0, 0), ×2, 40 cm⁻¹, 4.8 km/s, 2.1 ps, 4.1%; branch 1 at q = (1/7, 0, 0), ×2, 16 cm⁻¹, 2.3 km/s, 7.1 ps, 3.3%; branch 2 at q = (0, 1/3, 1/3), ×4, 34 cm⁻¹, 2.3 km/s, 2.7 ps, 3.0%; branch 3 at q = (0, 0, 1/3), ×2, 33 cm⁻¹, 2.4 km/s, 4.1 ps, 2.9%; branch 1 at q = (0, 0, 1/3), ×2, 18 cm⁻¹, 2.0 km/s, 5.3 ps, 2.6%; branch 2 at q = (1/7, 1/3, 0), ×4, 41 cm⁻¹, 3.0 km/s, 1.3 ps, 2.5%. The modes nearest Γ also stand for the longer waves that the mesh misses, so their shares, and those of the lowest frequencies, depend on the mesh. The four-phonon rates are sampled at random, so the lifetime and share of a mode that is scattered mostly that way can be far off.", "It would be 25% higher without four-phonon scattering, the same with one isotope of each element, and the same by relaxation times, which treat every collision as resisting the flow. Tunnelling between modes gives 75% of it, or 0.69 W/(m K), which is left out of the shares of the heat above. Our own correction for the longest sound waves, which phono3py's mesh samples poorly, gives 4% of the conductivity. In grains of 100 nm, whose walls scatter every phonon, it is 0.92 W/(m K), or 99% as much. That includes 0.69 W/(m K) of tunnelling, which was calculated again with the walls' scattering added to the modes' widths. Of the heat in those grains, tunnelling aside, half is carried below 45 cm⁻¹ and nine tenths below 396, and the lowest three branches carry 52%. With tunnelling, the conductivity within such a grain is 1.00 W/(m K) along a, 1.00 along b and 0.76 along c. Tunnelling isn't calculated again for the mean values without four-phonon scattering and with one isotope of each element, but is held at 0.69 W/(m K).", "By the fitted force constants, the lowest optical mode at Γ is 46 cm⁻¹, with 36% of its kinetic energy on O, 31% on Se (23% on Se1), 16% on Sc (12% on Sc2) and 16% on Te; and the lowest mode of the waves that double the cell, at q = (0, 0, 1/2), is 27 cm⁻¹, moving the atoms mostly along a, with 31% of its kinetic energy on O, 31% on Se (17% on Se2 and 13% on Se1), 22% on Te and 17% on Sc. Under 40 cm⁻¹ the fit can be off by tens of cm⁻¹, and can hide a weak instability. A mode can be low because its atoms are heavy, so these shares needn't show which atom is held most loosely.", "At 600 K its phonons are strongly damped. Heat then also shifts their frequencies, which is left out, and can change the value by a third or more.", "A separate calculation of its harmonic spectrum, by frozen waves, found no imaginary mode at its own wavevectors."]}, "run_times": {"this_property": ["Drawing of randomly displaced supercells: 10 s on 4 vCPUs (Intel Xeon).", "r²SCAN single point, 74 runs: from 14 s (180 atoms, 1 k-point) to 2.0 min (300 atoms, 2 k-points) on 16 vCPUs, summing to 67 min.", "r²SCAN DFPT permittivity and Born charges with their ground state (60 atoms, 12 k-points, further k-points of its own for the field's response): 68 s on 16 vCPUs (Intel Xeon).", "phono3py and FourPhonon, phonon Boltzmann transport with three-phonon scattering and randomly sampled four-phonon processes, after a fit of force constants to given forces (60 atoms, 63 three-phonon q-points): 29 min on 32 vCPUs (Intel Xeon).", "Together these used 34 vCPU-hours."]}}